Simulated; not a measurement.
{"formula": "HfZrTiNb", "space_group": "P4mm", "property": "Bader charges", "method": {"name": "r²SCAN, with Bader's analysis of the density", "program": "our DFT code", "known_error": "In our tests on over 100 crystals, our DFT code's and VASP's mean charges of an element differed by 0.01 e in the median, and by about 0.3 e at most, in perchlorates, where our DFT code's match a calculation with all the electrons."}, "notes": ["A Bader charge is not an oxidation state: in a salt it's usually smaller, and in an alloy it also counts how the atoms share the space.", "Our own script averages the atoms' charges, and gives any maximum of the density on a bond between two like atoms of a non-metal or metalloid to those atoms.", "Electrons between the atoms, as in an electride, count as an atom's unless the density has a maximum there.", "The values leave out spin–orbit coupling."], "values": {"mean_charges_e": {"Hf": -0.03, "Zr": 0.61, "Ti": 0.57, "Nb": -1.14}, "mean_basin_volumes_Å3": {"Hf": 23.6, "Zr": 19.3, "Ti": 13.8, "Nb": 24.5}}, "structure": {"cell": {"a": 3.458, "c": 6.798}, "sites": [["Hf", "1a", 0, 0, 0], ["Zr", "1b", 0.5, 0.5, 0.2905], ["Ti", "1b", 0.5, 0.5, 0.7332], ["Nb", "1a", 0, 0, 0.5624]], "relaxed_in": "r²SCAN", "starting_structure": "a calculated one from the Alexandria database"}, "ground_state": {"method": "r²SCAN", "program": "our DFT code", "energy_above_hull_meV_per_atom": 105, "magnetic_order": "none"}, "run_times": {"this_property": ["Our DFT code, r²SCAN single point with Bader charges (4 atoms, 2,560 k-points): 61 s on 4 vCPUs (Intel Xeon)."]}}